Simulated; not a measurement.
{"formula": "Ni4IrSn", "space_group": "C2/m", "property": "magnetic ground state among collinear orders", "method": {"name": "r²SCAN", "program": "dft", "known_error": "On metals of V to Ni other than oxides and halides in our tests, it told rightly whether a magnet has a net moment or is an antiferromagnet in 82 of 96, made strong magnets' net moments 14% too large on average, and gave moments to 13 of 22 that have no magnetic order. Its competing phases and elements may have used any of our builds. Put on one zero, their energies agreed within 0.13 meV per atom in nine of ten, but about one magnetic run in fifty ended in another state."}, "notes": ["The moments are spins alone, and a site's is that within a sphere whose radius is about 0.4 of its atom's shortest bond.", "A label such as Ni1 counts that element's sites, in the structure's order.", "The values with spin–orbit coupling rest on a further run, with no atom moved and the spins started along c. All the others leave it out.", "Plain r²SCAN's moments in the antiferromagnetic metals that we tested were about right where the measured ones are large, but 1 to 2 μB too high where those are about 2 μB or less. Plain r²SCAN also gives moments, small or large, to many metals that have no magnetic order."], "caution": "Some of these results are doubtful; see the notes after them.", "values": {"magnetic_order": "antiferromagnetic", "kind_of_order_is_decided_in_this_method": false, "net_moment_μB_per_formula_unit": 0.0, "site_moments_μB": {"Ni1": [0.35, -0.35], "Ir": [0.31, -0.31]}, "with_spin_orbit": {"sizes_of_spin_moments_μB": {"Ni": 0.0, "Ir": 0.0}}, "without_it_on_the_same_k_points": {"sizes_of_spin_moments_μB": {"Ni": {"from": 0.0, "to": 0.36}, "Ir": 0.31}}, "list_of_orders": [{"order": "the ground state's order (spins opposed in all of the Ni1–Ni1 pairs at 4.47 Å and none at 4.50 Å)", "energy_meV_per_magnetic_atom": -0.5}, {"order": "parallel spins", "energy_meV_per_magnetic_atom": 0}, {"order": "no moments", "energy_meV_per_magnetic_atom": 3.9}]}, "structure": {"cell": {"a": 4.49, "b": 7.807, "c": 4.465, "beta": 105.74}, "sites": [["Ni", "4g", 0, 0.324, 0], ["Ni", "4h", 0, 0.1669, 0.5], ["Ir", "2a", 0, 0, 0], ["Sn", "2d", 0, 0.5, 0.5]], "relaxed_in": "r²SCAN", "starting_structure": "a calculated one from the Alexandria database"}, "ground_state": {"method": "r²SCAN", "program": "dft", "energy_above_hull_meV_per_atom": 71}, "notes_on_the_results": {"notes": ["By their coarse meshes of k-points, the list's energies can be several meV off.", "The magnetic order is undecided, since the lowest states are too close to rank with confidence. One of them has a net moment of 1.2 μB per formula unit, and the values are for another. Spins are parallel out to 2.75 Å, and opposed in all of the Ir–Ir pairs at 4.46 Å and in all of the Ni1–Ni1 pairs at 4.46 Å. The spins form alternating (001) layers, 4.3 Å apart. DFT often gives a metal weak moments that the real one lacks, so this one's may not be real.", "This is the lowest state found from 14 collinear starts. The list's distances and energies, per magnetic atom, are from rougher runs with fewer k-points, on the structure relaxed from parallel spins. With the two compared states relaxed and with the full k-points, this state lies 1.0 meV per magnetic atom below parallel spins. The atoms that count as magnetic here are half of the Ni and all of the Ir.", "The moments vanish in a run with spin–orbit coupling, so the magnetic order that is given may exist only without it."]}}